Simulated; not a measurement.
{"formula": "KGa(SeO3)2", "space_group": "Pnma", "property": "phonon spectrum", "method": {"name": "harmonic phonons by finite displacements in r²SCAN", "program": "The DFT code for the forces and phonopy 4.13 for the interpolation, with our own scripts for the force constants and sums", "known_error": "In our tests of r²SCAN on insulators without moments, the highest optical frequency at Γ, without any longitudinal shift, was typically 1.3% from the measured one (91 crystals) and the entropy at 298 K 1.2% (62), with nine in ten within about 6 and 4%, but one soft polar mode was 30% too low."}, "notes": ["The force constants are from frozen waves at 8 distinct wavevectors, on a superlattice that is at least 10 Å across.", "The LO–TO splitting is from Born charges and ε∞ found by perturbation theory with r²SCAN.", "The optical frequencies at Γ are without the shift of the longitudinal modes.", "The sums over the modes are given whether or not the crystal survives to each temperature, and leave out anharmonicity and thermal expansion.", "An instability between the calculated wavevectors could be missed, as could a weak one to a uniform strain.", "The Debye temperature is that of a Debye spectrum with the same mean frequency, and can lie far from the usual one, which rests on the sound waves.", "The dispersion's lines are in the reciprocal axes of the conventional cell, and run from Γ up to the wave that doubles the primitive cell. A point with * is interpolated, which is least sure for the lowest branches, and can make a real mode imaginary. At ζ = 0 the longitudinal modes have their shift for that direction. Only the lowest and the highest modes are listed, and … stands for the rest.", "Wavevectors q are in the reciprocal axes of the conventional cell.", "The remaining notes are on the crystal's structure and ground state.", "The gap in r²SCAN is typically 20 to 30% too narrow, by our tests."], "values": {"has_imaginary_modes": false, "highest_frequency_cm-1": 856, "optical_frequencies_at_gamma_cm-1": [50, 56, 63, 69, 70, 72, 73, 85, 85, 88, 89, 100, 101, 107, 109, 110, 112, 115, 116, 117, 118, 118, 119, 123, 126, 128, 136, 136, 137, 146, 147, 151, 152, 154, 169, 172, 173, 177, 178, 187, 196, 200, 201, 205, 211, 218, 224, 224, 227, 228, 229, 237, 237, 241, 243, 250, 257, 258, 270, 283, 286, 290, 292, 298, 315, 317, 335, 346, 351, 374, 380, 381, 385, 388, 393, 398, 414, 416, 424, 427, 427, 429, 431, 447, 449, 533, 534, 541, 547, 547, 549, 555, 567, 676, 676, 685, 686, 691, 709, 709, 712, 717, 720, 722, 728, 750, 790, 792, 794, 808, 809, 820, 822, 844, 845, 847, 848], "highest_longitudinal_frequency_at_gamma_cm-1": 856, "frequencies_at_zone_boundary_cm-1": {"q = (1/2, 0, 0)": [30, 30, 31, 31, 52, 52, 60, 60, 72, 72, 94, 94, 95, 95, 103, 103, 103, 103, 108, 108, 112, 112, 118, 118, 121, 121, 127, 127, 132, 132, 139, 139, 145, 145, 154, 154, 161, 161, 168, 168, 179, 179, 196, 196, 201, 201, 207, 207, 222, 222, 227, 227, 228, 228, 237, 237, 242, 242, 253, 253, 264, 264, 289, 289, 295, 295, 316, 316, 329, 329, 350, 350, 376, 376, 385, 385, 387, 387, 407, 407, 425, 425, 430, 430, 430, 430, 449, 449, 534, 534, 545, 545, 552, 552, 565, 565, 676, 676, 686, 686, 698, 698, 710, 710, 721, 721, 741, 741, 786, 786, 794, 794, 808, 808, 823, 823, 844, 844, 848, 848], "q = (1/2, 0, 1/2)": [42, 42, 42, 42, 63, 63, 69, 69, 77, 77, 82, 82, 87, 87, 102, 102, 105, 105, 108, 108, 114, 114, 119, 119, 127, 127, 131, 131, 134, 134, 136, 136, 140, 140, 141, 141, 158, 158, 173, 173, 182, 182, 199, 199, 200, 200, 210, 210, 221, 221, 226, 226, 235, 235, 238, 238, 239, 239, 254, 254, 264, 264, 285, 285, 287, 287, 295, 295, 333, 333, 346, 346, 377, 377, 384, 384, 390, 390, 404, 404, 420, 420, 426, 426, 430, 430, 449, 449, 529, 529, 549, 549, 556, 556, 578, 578, 681, 681, 682, 682, 713, 713, 714, 714, 717, 717, 726, 726, 765, 765, 795, 795, 814, 814, 819, 819, 846, 846, 854, 854], "q = (0, 0, 1/2)": [42, 42, 50, 50, 63, 63, 65, 65, 73, 73, 84, 84, 86, 86, 96, 96, 107, 107, 112, 112, 114, 114, 122, 122, 124, 124, 124, 124, 138, 138, 140, 140, 144, 144, 145, 145, 154, 154, 166, 166, 181, 181, 200, 200, 205, 205, 209, 209, 222, 222, 226, 226, 234, 234, 238, 238, 238, 238, 255, 255, 262, 262, 283, 283, 288, 288, 296, 296, 331, 331, 349, 349, 376, 376, 385, 385, 390, 390, 410, 410, 413, 413, 426, 426, 430, 430, 449, 449, 530, 530, 549, 549, 555, 555, 578, 578, 681, 681, 682, 682, 706, 706, 714, 714, 717, 717, 736, 736, 760, 760, 796, 796, 815, 815, 818, 818, 846, 846, 854, 854], "q = (0, 1/2, 1/2)": [62, 62, 72, 72, 86, 86, 98, 98, 100, 100, 103, 103, 104, 104, 109, 109, 116, 116, 119, 119, 125, 125, 128, 128, 131, 131, 135, 135, 141, 141, 143, 143, 159, 159, 162, 162, 169, 169, 180, 180, 192, 192, 193, 193, 210, 210, 212, 212, 216, 216, 217, 217, 236, 236, 245, 245, 254, 254, 261, 261, 279, 279, 280, 280, 304, 304, 310, 310, 327, 327, 339, 339, 376, 376, 383, 383, 396, 396, 406, 406, 419, 419, 428, 428, 438, 438, 447, 447, 521, 521, 534, 534, 543, 543, 552, 552, 688, 688, 697, 697, 716, 716, 723, 723, 754, 754, 758, 758, 790, 790, 795, 795, 821, 821, 823, 823, 835, 835, 837, 837], "q = (1/2, 1/2, 1/2)": [67, 67, 67, 67, 95, 95, 95, 95, 100, 100, 100, 100, 107, 107, 107, 107, 115, 115, 115, 115, 124, 124, 124, 124, 133, 133, 133, 133, 148, 148, 148, 148, 162, 162, 162, 162, 171, 171, 171, 171, 192, 192, 192, 192, 211, 211, 211, 211, 217, 217, 217, 217, 241, 241, 241, 241, 257, 257, 257, 257, 279, 279, 279, 279, 308, 308, 308, 308, 332, 332, 332, 332, 378, 378, 378, 378, 402, 402, 402, 402, 422, 422, 422, 422, 444, 444, 444, 444, 526, 526, 526, 526, 549, 549, 549, 549, 693, 693, 693, 693, 720, 720, 720, 720, 756, 756, 756, 756, 792, 792, 792, 792, 822, 822, 822, 822, 836, 836, 836, 836], "q = (1/2, 1/2, 0)": [79, 79, 79, 79, 92, 92, 92, 92, 99, 99, 99, 99, 104, 104, 104, 104, 116, 116, 116, 116, 123, 123, 123, 123, 130, 130, 130, 130, 140, 140, 140, 140, 162, 162, 162, 162, 177, 177, 177, 177, 192, 192, 192, 192, 214, 214, 214, 214, 221, 221, 221, 221, 242, 242, 242, 242, 261, 261, 261, 261, 272, 272, 272, 272, 308, 308, 308, 308, 326, 326, 326, 326, 381, 381, 381, 381, 405, 405, 405, 405, 426, 426, 426, 426, 440, 440, 440, 440, 532, 532, 532, 532, 544, 544, 544, 544, 695, 695, 695, 695, 719, 719, 719, 719, 758, 758, 758, 758, 793, 793, 793, 793, 823, 823, 823, 823, 838, 838, 838, 838], "q = (0, 1/2, 0)": [80, 80, 81, 81, 88, 88, 92, 92, 98, 98, 102, 102, 104, 104, 105, 105, 115, 115, 117, 117, 119, 119, 125, 125, 129, 129, 130, 130, 136, 136, 152, 152, 159, 159, 163, 163, 166, 166, 184, 184, 187, 187, 196, 196, 213, 213, 214, 214, 218, 218, 221, 221, 239, 239, 246, 246, 259, 259, 264, 264, 272, 272, 273, 273, 307, 307, 308, 308, 323, 323, 329, 329, 376, 376, 389, 389, 399, 399, 410, 410, 422, 422, 428, 428, 440, 440, 441, 441, 530, 530, 534, 534, 542, 542, 546, 546, 690, 690, 700, 700, 716, 716, 720, 720, 755, 755, 761, 761, 790, 790, 795, 795, 822, 822, 825, 825, 836, 836, 840, 840]}, "dispersion_cm-1": {"(ζ, 0, 0)": {"ζ = 0": [0, 0, 0, 50, 56, 63, 69, 70, 73, 73, 85, 85, 88, 89, 100, 101, 107, 109, "…", 823, 844, 845, 847, 848], "ζ = 1/4*": [15, 17, 22, 43, 55, 57, 66, 68, 69, 74, 87, 90, 92, 94, 99, "…", 823, 844, 845, 847, 848], "ζ = 1/2": [30, 30, 31, 31, 52, 52, 60, 60, 72, 72, 94, 94, 95, 95, 103, 103, 103, 103, 108, 108, 112, 112, 118, 118, 121, 121, 127, 127, 132, 132, "…", 794, 794, 809, 809, 823, 823, 844, 844, 848, 848]}, "(0, ζ, 0)": {"ζ = 0": [0, 0, 0, 50, 56, 63, 69, 70, 72, 75, 85, 85, 88, 89, 101, 104, 107, 109, "…", 823, 844, 845, 847, 848], "ζ = 1/4*": [43, 45, 69, 75, 75, 75, 89, 96, 96, 98, 101, 103, 106, 107, 110, "…", 825, 842, 842, 843, 844], "ζ = 1/2": [80, 80, 81, 81, 88, 88, 92, 92, 98, 98, 102, 102, 104, 104, 105, 105, 115, 115, 117, 117, 119, 119, 125, 125, 129, 129, 130, 130, 136, 136, "…", 795, 795, 822, 822, 825, 825, 836, 836, 840, 840]}, "(0, 0, ζ)": {"ζ = 0": [0, 0, 0, 50, 56, 63, 69, 70, 72, 73, 85, 86, 88, 89, 100, 101, 107, "…", 822, 845, 847, 848, 856], "ζ = 1/4*": [27, 34, 37, 48, 58, 59, 64, 69, 70, 75, 83, 84, 91, 95, 96, "…", 822, 845, 846, 852, 855], "ζ = 1/2": [42, 42, 51, 51, 63, 63, 65, 65, 73, 73, 84, 84, 86, 86, 96, 96, 107, 107, 112, 112, 114, 114, 122, 122, 124, 124, 124, 124, 138, 138, "…", 796, 796, 815, 815, 818, 818, 846, 846, 854, 854]}}, "density_of_states": {"bin_width_cm-1": 50, "percent_of_modes": [1, 9, 19, 9, 10, 8, 5, 5, 9, 0, 5, 2, 0, 3, 6, 4, 6, 1]}, "mean_frequency_cm-1": 350, "mean_frequency_by_element_cm-1": {"K": 116, "Ga": 219, "Se": 263, "O": 440}, "debye_temperature_of_the_mean_frequency_K": 672, "widest_gap_cm-1": 98, "branch_groups": [{"branches": 72, "range_cm-1": [0, 354], "kinetic_energy_percent": {"O": 43, "Se": 25, "K": 17, "Ga": 15}}, {"branches": 16, "range_cm-1": [374, 449], "kinetic_energy_percent": {"O": 88}}, {"branches": 8, "range_cm-1": [521, 578], "kinetic_energy_percent": {"O": 82, "Se": 15}}, {"branches": 24, "range_cm-1": [676, 856], "kinetic_energy_percent": {"O": 86, "Se": 14}}], "zero_point_energy_meV_per_atom": 65.2, "vibrational_free_energy_meV_per_atom": {"50 K": 65, "100 K": 63, "200 K": 51, "298 K": 32, "600 K": -62, "1000 K": -243}, "vibrational_entropy_J_per_K_mol_atoms": {"50 K": 1.9, "100 K": 6.5, "200 K": 15.2, "298 K": 22.2, "600 K": 37.1, "1000 K": 49.2}, "isochoric_heat_capacity_J_per_K_mol_atoms": {"50 K": 4.1, "100 K": 9.5, "200 K": 15.7, "298 K": 19.1, "600 K": 23.0, "1000 K": 24.2}, "isochoric_specific_heat_at_298_K_J_per_g_K": 0.527, "mean_on_site_force_constant_N_per_m": {"K": 34, "Ga": 246, "Se": 566, "O": 237}, "rms_displacement_along_one_axis_at_298_K_Å": {"K": 0.131, "Ga": 0.082, "Se": 0.083, "O": 0.108}, "rms_displacement_along_one_axis_at_0_K_Å": {"K": 0.063, "Ga": 0.039, "Se": 0.038, "O": 0.061}, "rms_displacement_by_axis_at_298_K_Å": {"K": {"a": 0.124, "b": 0.135, "c": 0.135}, "Ga": {"a": 0.082, "b": 0.072, "c": 0.09}, "Se": {"a": 0.081, "b": 0.079, "c": 0.088}, "O": {"a": 0.103, "b": 0.106, "c": 0.114}}}, "structure": {"cell": {"a": 14.98, "b": 5.343, "c": 7.339}, "sites": [["K", "4c", 0.1111, 0.25, 0.0708], ["Ga", "4c", 0.3722, 0.25, 0.1909], ["Se", "4c", 0.0231, 0.25, 0.6155], ["Se", "4c", 0.2253, 0.25, 0.494], ["O", "4c", 0.3371, 0.25, 0.4488], ["O", "4c", 0.4113, 0.25, 0.93], ["O", "8d", 0.0333, 0.003, 0.7608], ["O", "8d", 0.2208, 0.005, 0.6432]], "relaxed_in": "r²SCAN", "starting_structure": "a measured one from the Crystallography Open Database"}, "ground_state": {"method": "r²SCAN", "program": "dft", "energy_above_hull_meV_per_atom": 0, "magnetic_order": "none"}, "notes_on_the_results": {"notes": ["The zone's boundary is listed only where a wave doubles the cell. The softest mode there has 43% of its kinetic energy on Se, 28% on O and 19% on Ga, and moves the atoms mostly along b. O moves furthest."]}, "run_times": {"this_property": ["r²SCAN single point (40 atoms, 32 k-points): 91 s on 4 vCPUs (Intel Xeon).", "r²SCAN single point, 150 runs: from 11 s (40 atoms, 32 k-points) to 2.3 min (80 atoms, 16 k-points) on 16 vCPUs, summing to 1.8 h.", "r²SCAN DFPT permittivity and Born charges with their ground state (40 atoms, 24 k-points, further k-points of its own for the field's response): 29 s on 16 vCPUs (AMD EPYC).", "phonopy, phonon spectrum and thermal properties from given force constants (40 atoms): 18 s on 4 vCPUs (Intel Xeon).", "phonopy, phonon density of states from given force constants (40 atoms): 3 s on 4 vCPUs (Intel Xeon).", "phonopy, phonon dispersion from given force constants (40 atoms): 3 s on 4 vCPUs (Intel Xeon).", "Together these used 29 vCPU-hours."]}}